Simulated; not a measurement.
{"formula": "Ti5Mn4Ru", "space_group": "P4/mmm", "property": "relaxed structure and formation energy", "method": {"name": "r²SCAN", "program": "dft", "known_error": "On magnetic metals in our tests, it missed measured formation enthalpies by 0.08 eV per atom and volumes by 2% on average. Its competing phases and elements may have used any of our builds. Put on one zero, their energies agreed within 0.13 meV per atom in nine of ten, but about one magnetic run in fifty ended in another state."}, "notes": ["A learned potential took the relaxation's first steps, and DFT finished it. No distortion of lower symmetry was looked for, except any that an order of spins or orbitals brings, so the crystal may be unstable against one.", "The hull is built from a list of measured and predicted phases of these elements, in the same method. Most of those were relaxed by a learned potential and then loosely by DFT, which in a few left the potential's cell as it was.", "In our tests the cohesive energies of 22 transition metals missed by 0.4 eV per atom on average, and a compound carries its elements' errors in proportion.", "The states at the Fermi level are averaged over about 0.1 eV.", "A label such as Ti1 counts that element's sites, in the structure's order.", "The formation energy is relative to ω-Ti (lower in r²SCAN than its usual form), antiferromagnetic δ-Mn (lower in r²SCAN than its usual form) and hcp Ru.", "Our list of phases has no other structure of this formula, so none was compared.", "r²SCAN can give a metal moments that are too large, or that the real one lacks, and can choose the wrong order."], "caution": "Some of these results are doubtful; see the notes after them.", "structure": {"cell": {"a": 3.033, "c": 15.149}, "sites": [["Ti", "1a", 0, 0, 0], ["Ti", "2g", 0, 0, 0.201], ["Ti", "2g", 0, 0, 0.3985], ["Mn", "2h", 0.5, 0.5, 0.1003], ["Mn", "2h", 0.5, 0.5, 0.2982], ["Ru", "1d", 0.5, 0.5, 0.5]], "relaxed_in": "r²SCAN", "before_relaxation": {"source": "a calculated one from the Alexandria database", "space_group": "P4/mmm", "cell": {"a": 3.01, "c": 15.043}, "sites": [["Ti", "1a", 0, 0, 0], ["Ti", "2g", 0, 0, 0.1987], ["Ti", "2g", 0, 0, 0.3953], ["Mn", "2h", 0.5, 0.5, 0.0986], ["Mn", "2h", 0.5, 0.5, 0.2967], ["Ru", "1d", 0.5, 0.5, 0.5]]}}, "values": {"formation_energy_eV_per_atom": -0.269, "energy_above_hull_meV_per_atom": 2, "cohesive_energy_eV_per_atom": 4.53, "band_gap_eV": 0.0, "states_at_fermi_level_per_eV_per_atom": 0.76, "unenhanced_sommerfeld_coefficient_mJ_per_K2_per_mol_of_atoms": 1.79, "density_g_per_cm3": 6.68, "volume_Å3_per_atom": 13.93, "magnetic_order": "ferrimagnetic", "kind_of_order_is_decided_in_this_method": false, "net_moment_μB_per_formula_unit": 3.5, "dimensions_of_bonding": 3, "is_polar": false, "nearest_neighbours_Å": {"Ti–Mn": 2.6, "Ti–Ru": 2.64}, "neighbours": {"Ti1": "8 Mn at 2.63 Å and 6 Ti (4 at 3.03 and 2 at 3.04 Å)", "Ti2": "8 Mn (4 at 2.60 and 4 at 2.63 Å) and 6 Ti (1 at 2.99, 4 at 3.03 and 1 at 3.04 Å)", "Ti3": "4 Mn at 2.63 Å, 4 Ru at 2.64 Å and 6 Ti (1 at 2.99, 4 at 3.03 and 1 at 3.08 Å)", "Mn1": "8 Ti at 2.63 Å and 6 Mn (1 at 3.00, 4 at 3.03 and 1 at 3.04 Å)", "Mn2": "8 Ti (4 at 2.60 and 4 at 2.63 Å), 5 Mn (1 at 3.00 and 4 at 3.03 Å) and 1 Ru at 3.06 Å", "Ru": "8 Ti at 2.64 Å, 4 Ru at 3.03 Å and 2 Mn at 3.06 Å"}, "lowest_mixture_of_other_formulas": [{"formula": "Ti4Mn3Ru", "space_group": "P4/mmm", "share_of_atoms": 0.8, "formation_energy_eV_per_atom": -0.308, "structure_is_by_analogy": true}, {"formula": "TiMn", "space_group": "Pm-3m", "share_of_atoms": 0.2, "formation_energy_eV_per_atom": -0.124, "structure_is_by_analogy": true}], "energy_above_that_mixture_meV_per_atom": 2}, "notes_on_the_results": {"notes": ["The relaxed crystal is itself among the listed phases, one from Alexandria.", "The magnetic order is undecided, since the lowest states are too close to rank with confidence."]}, "run_times": {"relaxation_and_ground_state": ["The learned potential PET-OMat, first guess at the structure, which DFT may not use (10 atoms): 11 s on 4 vCPUs (Intel Xeon).", "r²SCAN single point, 3 runs (10 atoms, spin-polarised): from 19 s (64 k-points) to 66 s (288 k-points, light settings) on 4 vCPUs (AMD EPYC), summing to 2.3 min.", "r²SCAN single point, 3 runs (20 atoms, spin-polarised, light settings): from 33 s (196 k-points) to 15 min (200 k-points) on 16 vCPUs (AMD EPYC), summing to 17 min.", "r²SCAN relaxation, 4 runs (spin-polarised): from 22 s (10 atoms, 324 k-points, 8 steps) to 63 s (20 atoms, 140 k-points, 9 steps) on 16 vCPUs (AMD EPYC), summing to 2.6 min.", "r²SCAN single point, 43 runs (10 atoms, light settings): from 9 s (324 k-points) to 50 s (324 k-points, spin-polarised) on 4 vCPUs (AMD EPYC), summing to 24 min.", "r²SCAN single point, 19 runs (spin-polarised): from 14 s (20 atoms, 162 k-points, light settings) to 64 s (20 atoms, 200 k-points, light settings) on 16 vCPUs (AMD EPYC), summing to 7.7 min.", "r²SCAN single point with band energies (10 atoms, 676 k-points, bands at 162 k-points, spin-polarised): 23 s on 16 vCPUs (AMD EPYC).", "Together these used 9.1 vCPU-hours."]}}